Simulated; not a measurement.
{"formula": "Ag2ZnSnS4", "space_group": "I-42m", "property": "band gap", "method": {"name": "HSE06, without phonons or spin–orbit coupling, but for the values that name the coupling", "program": "dft", "known_error": "In our tests on 80 compounds of Cu or Ag, HSE06 missed the measured gap by 0.35 eV on average, and was usually too narrow."}, "notes": ["The change that spin–orbit coupling makes to the gap is from HSE06 made self-consistent with it.", "The remaining notes are on the crystal's structure and ground state.", "A real form can lie above another if it is made at high pressure or temperature. DFT can also misrank two forms, as r²SCAN puts rutile above anatase, and hcp Co above bcc."], "caution": "The crystal's structure or ground state is in some doubt; see the notes after the results.", "values": {"band_gap_eV": 1.35, "gap_type": "direct", "valence_top_at": "Γ", "conduction_bottom_at": "Γ", "least_direct_gap_eV": 1.35, "band_gap_with_spin_orbit_eV": 1.33, "least_direct_gap_with_spin_orbit_eV": 1.33}, "structure": {"cell": {"a": 5.48, "c": 12.211}, "sites": [["Ag", "4d", 0, 0.5, 0.25], ["Zn", "2a", 0, 0, 0], ["Sn", "2b", 0, 0, 0.5], ["S", "8i", 0.2443, 0.2443, 0.1145]], "relaxed_in": "r²SCAN", "starting_structure": "a calculated one from the Materials Project"}, "ground_state": {"method": "r²SCAN", "program": "dft", "energy_above_hull_meV_per_atom": 20, "band_gap_eV": 0.67, "band_gap_with_spin_orbit_eV": 0.65, "magnetic_order": "none"}, "notes_on_the_results": {"notes": ["The remaining notes are on the crystal's structure and ground state.", "The crystal lies 20 meV per atom above another structure of this formula, one from Alexandria in space group I-4."]}, "run_times": {"this_property": ["HSE06 single point with band energies (8 atoms, 75 k-points, bands at 1 k-point): 45 s on 16 vCPUs (Intel Xeon).", "HSE06 single point (8 atoms, 3×3×3 k-mesh): 10 s on 16 vCPUs (AMD EPYC).", "HSE06+SOC single point (8 atoms, 3×3×3 k-mesh): 64 s on 16 vCPUs (Intel Xeon).", "Together these used 32 vCPU-minutes."]}}